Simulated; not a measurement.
{"formula": "EuInGe2O7", "space_group": "C2", "property": "effective masses", "method": {"name": "r²SCAN without spin–orbit coupling or phonons, as the bare bands' conductivity masses, averaged over each edge's carriers at 300 K", "program": "The DFT code and BoltzTraP2 26.3.1"}, "notes": ["A carrier's mass is the harmonic mean over directions.", "The distance to the next band is the least at one k-point, among the states within 0.1 eV of the edge.", "A density-of-states mass is that of one band with both spins which would hold as many carriers.", "Spin–orbit coupling on its heavy atoms can change the masses markedly.", "The moments are held in their order, which a real crystal may have lost at 300 K. Another order, even of nearly the same energy, can halve or double a heavy mass.", "Coordinates of k are in the reciprocal axes of the conventional cell.", "The remaining notes are on the crystal's structure and ground state.", "r²SCAN puts Eu's filled 4f levels too high, which narrows the gap of a compound of divalent Eu or closes it, and its volume can be 5% too small. It also binds trivalent Eu too weakly, by about 0.6 eV for each Eu atom beyond its usual error, in our test against measurement.", "Beside the open 4f shell of trivalent Ce, Eu or Yb, the gap in r²SCAN usually opens at the 4f levels, and was 4 to 8 times too narrow in our tests on five oxides.", "r²SCAN can choose the wrong magnetic order, or give one to a crystal that really has none."], "caution": "Some of these results are doubtful; see the notes after them.", "values": {"electron_mass_mₑ": 16, "electron_masses_by_direction_mₑ": {"at 22° from [101]": 11, "along b": 17, "at 2° from [10−1]": 33}, "electron_density_of_states_mass_mₑ": 7.6, "effective_density_of_conduction_states_at_300_K_per_cm3": 5.3e+20, "conduction_bottom_at": "zone-boundary point k = (0, 0, 0.5)", "distance_to_the_next_conduction_band_of_its_spin_eV": 2.66, "distance_to_the_conduction_bottom_of_the_other_spin_eV": 2.62, "hole_mass_mₑ": 6.9, "hole_masses_by_direction_mₑ": {"along b": 4.3, "at 3° from the normal to the bc plane": 6.9, "at 3° from c": 18}, "hole_density_of_states_mass_mₑ": 7.1, "effective_density_of_valence_states_at_300_K_per_cm3": 4.7e+20, "valence_top_at": "Γ", "distance_to_the_next_valence_band_of_its_spin_eV": 0.06, "distance_to_the_valence_top_of_the_other_spin_eV": 0.47}, "structure": {"cell": {"a": 6.975, "b": 9.017, "c": 4.871, "beta": 101.04}, "sites": [["Eu", "2a", 0, 0, 0], ["In", "2a", 0, 0.6079, 0], ["Ge", "4c", 0.2241, 0.2913, 0.4143], ["O", "2b", 0, 0.2329, 0.5], ["O", "4c", 0.1083, 0.7996, 0.2713], ["O", "4c", 0.2149, 0.4552, 0.2208], ["O", "4c", 0.2385, 0.6375, 0.7894]], "relaxed_in": "r²SCAN", "starting_structure": "a calculated one from the Alexandria database"}, "ground_state": {"method": "r²SCAN", "program": "dft", "energy_above_hull_meV_per_atom": 19, "magnetic_order": "ferromagnetic", "kind_of_order_is_decided_in_this_method": false}, "notes_on_the_results": {"notes": ["The gap of these bands, 0.60 eV, is well under HSE06's, 3.55, so their edges may be other states than the real ones, or have other shapes.", "The remaining notes are on the crystal's structure and ground state.", "Its Eu has a moment of about 6 μB, which marks it as trivalent, or nearly so. The real trivalent ion has no moment in its ground state, since its orbital moment, which is left out here, cancels its spin. r²SCAN also puts its one empty majority-spin 4f level at or just above the Fermi level, which closes any real gap or makes it far too narrow.", "The magnetic order is undecided, since the lowest states are too close to rank with confidence.", "The gap depends on the order: in r²SCAN and on the same k-points, another state, with opposed spins and no net moment, has a gap that is 0.10 eV wider."], "on_the_method": {"known_error": "We have no test on magnets or on bands as narrow as its electrons' and holes', whose masses depend strongly on the functional, and whose real carriers often hop as small polarons."}}, "run_times": {"this_property": ["r²SCAN single point with band energies, 5 runs (11 atoms, 288 k-points, spin-polarised): from 26 s (bands at 1 k-point) to 74 s (bands at 320 k-points) on 16 vCPUs (Intel Xeon), summing to 4.2 min.", "BoltzTraP2, band interpolation and Boltzmann transport (11 atoms, 5 bands, 377 irreducible k-points): 4 s on 4 vCPUs (AMD EPYC).", "Together these used 67 vCPU-minutes."]}}